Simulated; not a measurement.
{"formula": "Tb2SiI2", "space_group": "P-3m1", "property": "effective masses", "method": {"name": "r²SCAN+rVV10 without spin–orbit coupling or phonons, as the bare bands' conductivity masses, averaged over each edge's carriers at 300 K", "program": "Our DFT code and BoltzTraP2 26.3.1", "known_error": "We have no test with 4f electrons in the core, and in our tests on two lead chalcogenides, of whose gaps spin–orbit coupling takes much, masses without it were about four times the measured ones or more."}, "notes": ["A carrier's mass is the harmonic mean over directions.", "The distance to the next band is the least at one k-point, among the states within 0.1 eV of the edge.", "Real 4f levels, which are left out, can lie within the gap, and then take the place of a band edge.", "Spin–orbit coupling splits a degenerate valence top, and can make the holes' density-of-states mass lighter.", "The remaining notes are on the crystal's structure and ground state.", "Tb is calculated as trivalent, with its 4f electrons held in the core, so their moment and levels are left out. Its PAW file is pslibrary's, regenerated with an added f projector that was set by agreement with VASP.", "With spin–orbit coupling a gap in r²SCAN+rVV10 is usually too narrow, so it needn't be nearer the real one than the gap without.", "The ground state's values with spin–orbit coupling are our DFT code's without it, plus the changes that VASP finds in r²SCAN, since our DFT code can't add it with our PAW files that hold 4f electrons in the core."], "caution": "Some of these results are doubtful; see the notes after them.", "structure": {"cell": {"a": 4.207, "c": 10.609}, "sites": [["Tb", "2d", "1/3", "2/3", 0.1472], ["Si", "1a", 0, 0, 0], ["I", "2d", "1/3", "2/3", 0.6639]], "relaxed_in": "r²SCAN+rVV10", "starting_structure": "a calculated one from the Open Quantum Materials Database"}, "values": {"electron_mass_mₑ": 0.28, "electron_masses_by_direction_mₑ": {"in the ab plane": 0.2, "along c": 1.3}, "electron_density_of_states_mass_mₑ": 1.0, "effective_density_of_conduction_states_at_300_K_per_cm3": 2.6e+19, "conduction_bottom_at": "M", "distance_to_the_next_conduction_band_eV": 2.69, "hole_mass_mₑ": 0.9, "hole_masses_by_direction_mₑ": {"in the ab plane": 0.62, "along c": 8.6}, "hole_density_of_states_mass_mₑ": 1.8, "effective_density_of_valence_states_at_300_K_per_cm3": 6.3e+19, "valence_top_at": "Γ", "distance_to_the_next_valence_band_eV": 0.0}, "ground_state": {"method": "r²SCAN+rVV10", "program": "our DFT code", "energy_above_hull_meV_per_atom": 0, "magnetic_order_without_4f_moments": "none"}, "notes_on_the_results": {"notes": ["Spin–orbit coupling, which is left out, takes much of r²SCAN+rVV10's gap, so the real masses may be far from these, and even several times lighter.", "Two bands meet at the valence top, to within 5 meV.", "Spin–orbit coupling, which is left out, may take much of so narrow a gap or invert it, which would make these masses false.", "The remaining notes are on the crystal's structure and ground state.", "In r²SCAN+rVV10, a gap as narrow as this crystal's is often half the real one, or less."]}, "run_times": {"this_property": ["Our DFT code, r²SCAN+rVV10 single point with band energies, 2 runs (5 atoms, 144 k-points): 10 s (bands at 50 k-points) and 17 s (bands at 169 k-points) on 4 vCPUs (Intel Xeon).", "Our DFT code, r²SCAN+rVV10 single point with band energies, 4 runs (5 atoms, 144 k-points): from 5 s (bands at 247 k-points) to 11 s (bands at 320 k-points) on 16 vCPUs, summing to 33 s.", "BoltzTraP2, band interpolation and Boltzmann transport (5 atoms, 3 bands, 674 irreducible k-points): 40 s on 4 vCPUs (AMD EPYC).", "Together these used 13 vCPU-minutes."]}}